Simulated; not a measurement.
{"formula": "CsGeBr3", "space_group": "R3m", "property": "formation and cohesive energy", "units": {"formation energy": "eV per atom", "cohesive energy": "eV per atom"}, "notes": ["These energies are for 0 K, without zero-point motion, and without spin–orbit coupling unless their method names it.", "The starting structure is a calculated one from the Materials Project, with 5 atoms in the primitive cell.", "A method without structure_from relaxed the crystal itself. Its time sums all of its runs on this crystal, with any search of magnetic orders. A method with structure_from starts from that ground state, whose runs its time leaves out, and so does one with relaxed_again_from, which then relaxes the crystal by its own method. Runs on elements and free atoms, which many crystals share, are mostly left out too. Machines differ, so like runs' times can differ severalfold. K-points are counted before symmetry."], "calculated": {"the local density approximation": [{"method": "LDA", "program": "our DFT code", "notes": ["Its PAW files were made for PBE, and in tests two programs' LDA formation energies typically differed by 0.01 eV per atom, and by 0.02 in oxides."], "values": {"formation energy": -1.132}, "vCPU_hours": 0.062, "longest_run": "Our DFT code, LDA relaxation (5 atoms, 256 k-points, 9 steps): 16 s on 4 vCPUs (AMD EPYC)", "notes_on_the_results": {"notes": ["Its relaxed structure has space group Pm-3m, to within 0.1 Å."]}}], "GGAs": [{"method": "AM05", "program": "VASP 6.6.1", "values": {"formation energy": -1.098}}, {"method": "BLYP", "program": "our DFT code", "caution": "Some of these results are doubtful; see the notes after them.", "values": {"formation energy": -1.193}, "vCPU_hours": 0.042, "longest_run": "Our DFT code, BLYP relaxation (5 atoms, 54 k-points, 11 steps): 11 s on 4 vCPUs (AMD EPYC)", "notes_on_the_results": {"notes": ["Its relaxation moved far from the starting structure, so its bonding may differ from the real crystal's."]}}, {"method": "PBE", "program": "VASP 6.6.1", "values": {"formation energy": -1.138}}, {"method": "PBE", "program": "our DFT code", "values": {"formation energy": -1.139}, "vCPU_hours": 0.037, "longest_run": "Our DFT code, PBE relaxation (5 atoms, 256 k-points, 6 steps): 11 s on 4 vCPUs (AMD EPYC)"}, {"method": "PBEsol", "program": "our DFT code", "values": {"formation energy": -1.124}, "vCPU_hours": 0.046, "longest_run": "Our DFT code, PBEsol relaxation (5 atoms, 108 k-points, 7 steps): 11 s on 4 vCPUs (AMD EPYC)"}, {"method": "PBEsol", "program": "VASP 6.6.1", "values": {"formation energy": -1.124}}, {"method": "revPBE", "program": "our DFT code", "caution": "Some of these results are doubtful; see the notes after them.", "values": {"formation energy": -1.138}, "vCPU_hours": 0.044, "longest_run": "Our DFT code, revPBE relaxation (5 atoms, 54 k-points, 16 steps): 12 s on 4 vCPUs (AMD EPYC)", "notes_on_the_results": {"notes": ["Its relaxation moved far from the starting structure, so its bonding may differ from the real crystal's."]}}, {"method": "RPBE", "program": "our DFT code", "caution": "Some of these results are doubtful; see the notes after them.", "values": {"formation energy": -1.145}, "vCPU_hours": 0.051, "longest_run": "Our DFT code, RPBE relaxation (5 atoms, 54 k-points, 16 steps): 15 s on 4 vCPUs (AMD EPYC)", "notes_on_the_results": {"notes": ["Its relaxation moved far from the starting structure, so its bonding may differ from the real crystal's."]}}], "GGAs with dispersion forces": [{"method": "BEEF-vdW", "program": "VASP 6.6.1", "values": {"formation energy": -1.197}}, {"method": "optB86b-vdW", "program": "VASP 6.6.1", "values": {"formation energy": -1.17}}, {"method": "optB88-vdW", "program": "VASP 6.6.1", "values": {"formation energy": -1.196}}, {"method": "PBE+D3", "program": "our DFT code", "values": {"formation energy": -1.156}, "vCPU_hours": 0.048, "longest_run": "Our DFT code, PBE+D3 relaxation (5 atoms, 256 k-points, 6 steps): 11 s on 4 vCPUs (AMD EPYC)"}, {"method": "rev-vdW-DF2", "program": "VASP 6.6.1", "values": {"formation energy": -1.16}}, {"method": "revPBE+D3", "program": "our DFT code", "values": {"formation energy": -1.158}, "vCPU_hours": 0.038, "longest_run": "Our DFT code, revPBE+D3 relaxation (5 atoms, 256 k-points, 5 steps): 10 s on 4 vCPUs (AMD EPYC)"}, {"method": "rVV10", "program": "VASP 6.6.1", "values": {"formation energy": -1.169}}, {"method": "vdW-DF-cx", "program": "VASP 6.6.1", "values": {"formation energy": -1.159}}, {"method": "vdW-DF2", "program": "VASP 6.6.1", "values": {"formation energy": -1.237}}, {"method": "vdW-DF3-opt2", "program": "VASP 6.6.1", "values": {"formation energy": -1.158}}], "meta-GGAs": [{"method": "LAK", "program": "VASP 6.6.1", "values": {"formation energy": -1.221}}, {"method": "MS2", "program": "VASP 6.6.1", "values": {"formation energy": -1.147}}, {"method": "revTPSS", "program": "VASP 6.6.1", "notes": ["In our tests this functional took one or more elements, which it isn't run on, to energies that seem too low by over 0.1 eV per atom. A compound could do the same."], "values": {"formation energy": -1.17}}, {"method": "r²SCAN", "program": "our DFT code", "values": {"formation energy": -1.242, "cohesive energy": 2.95}, "vCPU_hours": 0.048, "longest_run": "Our DFT code, r²SCAN relaxation (5 atoms, 256 k-points, 6 steps): 17 s on 4 vCPUs (AMD EPYC)"}, {"method": "r²SCAN", "program": "VASP 6.6.1", "values": {"formation energy": -1.243, "cohesive energy": 2.95}}, {"method": "r²SCAN", "program": "ABINIT 10.8.3", "values": {"formation energy": -1.242}}, {"method": "r²SCAN+D3", "program": "our DFT code", "values": {"formation energy": -1.242}, "vCPU_hours": 0.059, "longest_run": "Our DFT code, r²SCAN+D3 relaxation (5 atoms, 256 k-points, 7 steps): 23 s on 4 vCPUs (AMD EPYC)"}, {"method": "r²SCAN+D4", "program": "our DFT code", "values": {"formation energy": -1.231}, "vCPU_hours": 0.049, "longest_run": "Our DFT code, r²SCAN+D4 relaxation (5 atoms, 256 k-points, 7 steps): 14 s on 4 vCPUs (AMD EPYC)"}, {"method": "r²SCAN+rVV10", "program": "our DFT code", "values": {"formation energy": -1.241, "cohesive energy": 3.1}, "vCPU_hours": 0.049, "longest_run": "Our DFT code, r²SCAN+rVV10 relaxation (5 atoms, 54 k-points, 8 steps): 13 s on 4 vCPUs (AMD EPYC)"}, {"method": "r²SCAN-L", "program": "VASP 6.6.1", "notes": ["In our tests this functional took one or more elements, which it isn't run on, to energies that seem too low by over 0.1 eV per atom. A compound could do the same."], "values": {"formation energy": -1.203}}, {"method": "SCAN", "program": "VASP 6.6.1", "values": {"formation energy": -1.229}}], "hybrid functionals": [{"method": "HSE06", "program": "our DFT code", "values": {"formation energy": -1.197}, "vCPU_hours": 0.19, "longest_run": "Our DFT code, HSE06 relaxation (5 atoms, 32 k-points, 8 steps): 22 s on 16 vCPUs (AMD EPYC)"}, {"method": "HSE06", "program": "VASP 6.6.1", "values": {"formation energy": -1.197}}, {"method": "HSE06+D3", "program": "our DFT code", "values": {"formation energy": -1.231}, "vCPU_hours": 0.27, "longest_run": "Our DFT code, HSE06 single point with band energies (5 atoms, 108 k-points, bands at 1 k-point): 20 s on 16 vCPUs (AMD EPYC)"}, {"method": "HSEsol", "program": "our DFT code", "values": {"formation energy": -1.196}, "vCPU_hours": 0.93, "longest_run": "Our DFT code, HSEsol relaxation (5 atoms, 32 k-points, 8 steps): 2.5 min on 16 vCPUs (Intel Xeon)"}, {"method": "PBE0", "program": "our DFT code", "values": {"formation energy": -1.206}, "vCPU_hours": 0.19, "longest_run": "Our DFT code, PBE0 relaxation (5 atoms, 32 k-points, 9 steps): 23 s on 16 vCPUs (AMD EPYC)"}, {"method": "r²SCAN0", "program": "our DFT code", "values": {"formation energy": -1.269}, "vCPU_hours": 0.17, "longest_run": "Our DFT code, r²SCAN0 relaxation (5 atoms, 32 k-points, 6 steps): 19 s on 16 vCPUs (AMD EPYC)"}, {"method": "r²SCANh", "program": "our DFT code", "values": {"formation energy": -1.257}, "vCPU_hours": 0.15, "longest_run": "Our DFT code, r²SCAN relaxation (5 atoms, 256 k-points, 6 steps): 17 s on 4 vCPUs (AMD EPYC)"}]}, "without_a_value": [{"methods": ["B3LYP in our DFT code"], "why": "It gave no result. The structure did not settle into a minimum in B3LYP."}, {"methods": ["OFR2 in VASP"], "why": "Our set-up doesn't run it."}]}